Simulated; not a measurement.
{"formula": "LaFeGe2O7", "space_group": "P2_1/c", "property": "Bader charges", "method": {"name": "r²SCAN+U (U = 2.5 eV on Fe), with Bader's analysis of the density", "program": "our DFT code", "known_error": "In our tests on over 100 crystals, our DFT code's and VASP's mean charges of an element differed by 0.01 e in the median, and by about 0.3 e at most, in perchlorates, where our DFT code's match a calculation with all the electrons."}, "notes": ["A Bader charge is not an oxidation state: in a salt it's usually smaller, and in an alloy it also counts how the atoms share the space.", "Our own script averages the atoms' charges, and gives any maximum of the density on a bond between two like atoms of a non-metal or metalloid to those atoms.", "The remaining notes are on the crystal's structure and ground state.", "In our tests on oxides, the gap in r²SCAN with a U missed measured ones by 0.5 eV on average, and was about as often too wide as too narrow.", "r²SCAN+U can choose the wrong magnetic order, or give one to a crystal that really has none."], "structure": {"cell": {"a": 7.335, "b": 6.677, "c": 13.113, "beta": 117.28}, "sites": [["La", "4e", 0.239, 0.1467, 0.4764], ["Fe", "4e", 0.2135, 0.1041, 0.7325], ["Ge", "4e", 0.214, 0.6569, 0.4588], ["Ge", "4e", 0.2961, 0.5914, 0.7187], ["O", "4e", 0.0086, 0.6701, 0.9206], ["O", "4e", 0.1556, 0.6856, 0.1863], ["O", "4e", 0.2055, 0.0455, 0.873], ["O", "4e", 0.2195, 0.1048, 0.2786], ["O", "4e", 0.2504, 0.5061, 0.5784], ["O", "4e", 0.4094, 0.6788, 0.9837], ["O", "4e", 0.4385, 0.1275, 0.6985]], "relaxed_in": "r²SCAN+U (U = 2.5 eV on Fe)", "starting_structure": "a calculated one from the Materials Project"}, "values": {"mean_charges_e": {"La": 2.27, "Fe": 1.95, "Ge": 2.47, "O": -1.31}, "mean_basin_volumes_Å3": {"La": 17.6, "Fe": 8.7, "Ge": 7.9, "O": 14.4}}, "ground_state": {"method": "r²SCAN+U", "program": "our DFT code", "energy_above_hull_meV_per_atom": 3, "magnetic_order": "antiferromagnetic"}, "run_times": {"this_property": ["Our DFT code, r²SCAN+U single point with Bader charges (88 atoms, 36 k-points, spin-polarised): 6.7 min on 32 vCPUs (Intel Xeon)."]}}